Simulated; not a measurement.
{"step": "Si–H → bare Si + H on a nearby anion", "site": "a dangling bond on Si, backed by three C", "place": "0.6 Å into the 4H-SiC from interface 1, the Si face, (0001), of 4H-SiC under SiO₂", "stack": "SiO₂ on the polar faces of 4H-SiC (model 3)", "series": ["the step X–H → bare X + H on a nearby anion (X is the site's own atom), at the dangling bonds in a stack of SiO₂ on the polar faces of 4H-SiC (model 3)"], "model": "The clean cell has 280 atoms and is 11.1 × 11.1 Å in the plane. It repeats 15 Å of 4H-SiC and 12 Å of amorphous SiO₂, with no vacuum. In the plane the 4H-SiC has r²SCAN's lattice constant (a = 3.078 Å). The film is one small, fully bonded network of about 2.2 g/cm³, which stands in for the glass. Interface 1 has 11 Si–O bonds to the film, with one C adatom on a hollow between three Si (the H3 site). Interface 2 has six C–Si and three C–O bonds to the film. The cell is one of 48 networks that were annealed by switching bonds under a model of springs, with eight H atoms on chosen sorts of site. The learned potential PET-MAD relaxed the lowest, and r²SCAN chose among eight for a low energy, a clean gap, a small field in the channel and a usual density. The cell was aged until 47 anneals and pushes with PET-MAD proposed nothing that r²SCAN put 0.01 eV lower. r²SCAN then relaxed its atoms and its period. A real interface has many local structures, and this is only one.", "method": "Plane-wave PAW DFT in our DFT code, with waves that fade out about a cutoff of 510 eV and end at 561, the one k-point (¼, ¼, ¼) and 0.01 eV of Gaussian smearing. A model of springs sketched routes for this step, with its possible partners and the sides from which they meet. A learned potential followed those, and proposed 4 routes. The meta-GGA r²SCAN took a single point at each one's top, and relaxed the ends of the lowest 3, with all atoms free in a fixed lattice. It ran a climbing-image nudged elastic band of five inner images on 1 of them. The screened hybrid HSE06 then relaxed that route's ends and band again. The values in the double range-separated hybrid HISS are single points on HSE06's structures. The values in the GGA RPBE are single points on r²SCAN's structures. The periodic images of each stage's fitted dipole are removed by this study's own model of layered dielectrics. Every functional's start, top and end were solved with a search for lower electronic states. This is one step at one site of one model, and another mechanism can be lower. The energies have no vibrations, tunnelling or temperature.", "known_errors": "Against 10 measured activation energies of H₂'s reaction with dangling bonds and of the H's loss, with zero-point terms, HSE06 was 0.35 eV off on average (16% of their size). That missed our marks, but beat predicting no change between like cases. The others' mean misses were: HISS 0.36 eV (17%), r²SCAN 0.39 eV (18%). At the Si and Ge of a channel, its barriers counted from H₂ in the gas were on average 0.33 eV too low (21%), and its energies to free an H atom 0.48 eV too high (18%). Some of the measured barriers count from H₂ dissolved in the oxide, which could move that first error by 0.1 eV (6%) either way. Those are all in Si, SiGe, SiC or SiO₂, and no other material's, passivant's or step's energy was checked. In 162 cases drawn at random, a wider search from another seed found a top over 0.1 eV lower in r²SCAN for 11, by up to 1.05 eV (65% of its barrier). In 124 cases, VASP's r²SCAN barrier on the same structures differed by 0.01 eV on average (0.9%).", "conventions": "The reaction energy is the end's less the start's. Each is this route's own local minimum, with the reactants or the products side by side, and their lowest form can lie well under it. Atoms keep their numbers in the clean stack, but for added ones and the site's own H, which follow those, and z runs across the layers. Each near atom is given in one periodic image, so a bond may cross the cell's edge. An IAO charge is an atom's charge in our DFT code's intrinsic atomic orbitals.", "bonds_in_HSE06": {"broken": ["Si179–H281"], "formed": ["O221–H281"]}, "barrier_eV": {"HSE06": 3.27, "HISS": 3.54, "r²SCAN": 3.3, "RPBE": 3.05}, "reverse_barrier_eV": {"HSE06": 0.08, "HISS": 0.13, "r²SCAN": 0.03, "RPBE": 0.0}, "reaction_energy_eV": {"HSE06": 3.19, "HISS": 3.41, "r²SCAN": 3.27, "RPBE": 3.04}, "agreement_of_the_functionals": {"spread_of_the_barrier": "0.49 eV, or 15% of HSE06's barrier", "all_give_the_reaction_energy_one_sign": true}, "paths": {"HSE06": {"distance_along_it_angstrom": [0.0, 0.56, 0.88, 1.61, 2.19, 2.54, 2.81], "uncorrected_energy_eV": [0.0, 0.1, 0.33, 1.78, 3.27, 3.21, 3.2], "lengths_angstrom": {"Si179–H281": [1.48, 1.48, 1.5, 1.68, 2.17, 2.48, 2.59], "O221–H281": [3.26, 2.91, 2.61, 1.82, 1.15, 1.02, 1.0]}}, "r²SCAN": {"distance_along_it_angstrom": [0.0, 0.41, 0.93, 1.33, 1.81, 2.29, 2.75], "uncorrected_energy_eV": [0.0, 0.03, 0.34, 0.92, 2.33, 3.3, 3.27], "lengths_angstrom": {"Si179–H281": [1.48, 1.48, 1.5, 1.55, 1.81, 2.24, 2.56], "O221–H281": [3.28, 3.1, 2.61, 2.2, 1.66, 1.13, 1.02]}}}, "hydrogen's_vibrations_in_r²SCAN": {"moving_atoms_with_all_others_held": ["H281"], "harmonic_modes_per_cm": {"start": [770, 803, 2174], "top": [39, 930, 1486], "end": [661, 1129, 2686]}, "note": "The top's unstable mode needs atoms that are held here, so it isn't among these, and the top's zero-point term keeps a mode too many.", "zero_point_energy_to_add_eV": {"barrier": {"H": -0.08, "D": -0.057}, "reverse_barrier": {"H": -0.125, "D": -0.089}, "reaction_energy": {"H": 0.045, "D": 0.032}}}, "rates": {"about": "Estimates as (kT/h) exp(−barrier/kT), with any zero-point term above, and with no entropy or tunnelling. They are for atoms that already lie as at that end, so the supply of a reactant isn't in them. A barrier under 0.15 eV has none, nor has a path with no top between its ends, or an end that is held or that lies over a dip. The isotope ratio is from the harmonic partition functions of the modes above. An error of 0.1 eV is a factor of 18 at 125 °C, and of 6 at 400 °C.", "forward at 125 °C": {"log10_per_second": {"HSE06": -27.5, "HISS": -30.9, "r²SCAN": -27.8, "RPBE": -24.7}, "spread_in_decades": 6.2, "rate_over_that_with_D_for_every_moving_H": 1.6}, "forward at 400 °C": {"log10_per_second": {"HSE06": -10.7, "HISS": -12.8, "r²SCAN": -11.0, "RPBE": -9.1}, "spread_in_decades": 3.7, "rate_over_that_with_D_for_every_moving_H": 1.2}}, "electrons_in_HSE06": {"gap of 4H-SiC, eV": 3.13, "start": {"iao_charges": {"H281": -0.12, "Si179": 0.9, "O221": -0.89}}, "top": {"iao_charges": {"H281": 0.29, "Si179": 0.36, "O221": -0.76}, "localised orbitals over the valence edge of 4H-SiC": [{"eV": 1.03, "spin": "both", "filling": 1.0, "largest_shares": {"Si179": 0.36, "H281": 0.2, "C165": 0.08, "C163": 0.06}}]}, "end": {"iao_charges": {"H281": 0.4, "Si179": 0.25, "O221": -0.74}, "localised orbitals over the valence edge of 4H-SiC": [{"eV": 1.45, "spin": "both", "filling": 1.0, "largest_shares": {"Si179": 0.47, "H281": 0.11, "C165": 0.07}}]}}, "ends_in_HSE06": {"start": [{"atom": "H281", "bonds_angstrom": {"Si179": 1.482}}, {"atom": "Si179", "bonds_angstrom": {"H281": 1.482, "C153": 1.889, "C163": 1.898, "C165": 1.908}, "bond_angles_degrees": [107.6, 108.3, 109.0, 109.2, 109.5, 113.2]}, {"atom": "O221", "bonds_angstrom": {"Si203": 1.631, "Si180": 1.664}, "bond_angles_degrees": [130.7]}], "end": [{"atom": "H281", "bonds_angstrom": {"O221": 1.005}}, {"atom": "Si179", "bonds_angstrom": {"C153": 1.986, "C163": 1.991, "C165": 2.004}, "bond_angles_degrees": [100.7, 101.6, 106.8]}, {"atom": "O221", "bonds_angstrom": {"H281": 1.005, "Si203": 1.743, "Si180": 1.868}, "bond_angles_degrees": [103.6, 119.2, 124.9]}]}, "near_atoms_in_HSE06_angstrom": {"start": {"H281": [0.76, -1.58, -0.17], "O221": [-0.47, 1.44, -0.03], "Si179": [0.78, -1.55, -1.65], "Si180": [-0.16, 1.43, -1.66], "O260": [-2.22, -0.99, -0.2], "Si203": [-1.82, 1.86, 0.79], "C165": [1.22, 0.23, -2.18], "Si177": [-2.19, -0.88, -1.82], "C164": [-1.79, 0.87, -2.4], "O279": [-2.63, 0.71, 1.61], "C163": [-0.91, -2.13, -2.3], "Si172": [2.97, 0.76, -1.59], "O277": [-1.44, 3.04, 1.81], "O278": [-2.9, 2.41, -0.28], "C159": [0.25, 3.16, -2.31], "C153": [2.1, -2.74, -2.28], "Si150": [1.21, 0.2, -4.14], "Si176": [-1.4, -3.97, -1.79], "O271": [1.27, -4.4, -0.14], "Si171": [3.81, -2.24, -1.62], "Si148": [-0.91, -2.08, -4.22], "Si178": [1.58, -4.47, -1.77], "Si138": [2.08, -2.76, -4.19]}, "top, those over 0.1 Å from the start": {"H281": [0.0, 0.0, 0.0], "O221": [-0.39, 1.08, -0.02], "Si179": [0.72, -1.45, -1.44], "Si180": [-0.13, 1.41, -1.78], "Si203": [-1.76, 1.69, 0.83], "O277": [-1.25, 2.83, 1.82], "O278": [-2.72, 2.35, -0.28]}, "end, those over 0.1 Å from the start": {"H281": [-0.09, 0.3, 0.23], "O221": [-0.44, 1.22, 0.02], "Si179": [0.75, -1.52, -1.4], "Si180": [-0.13, 1.41, -1.81], "Si203": [-1.86, 1.79, 0.86], "O277": [-1.35, 2.94, 1.83], "O278": [-2.79, 2.39, -0.29]}}, "other_routes_in_r²SCAN": ["Its end relaxed to the start's bonds, or most of the way."], "run_times": ["r²SCAN relaxation in our DFT code (280 atoms): 40 s on 16 vCPUs (AMD EPYC).", "r²SCAN single point with a search for lower states in our DFT code, 4 runs (280 atoms): 90 to 223 s each on 16 vCPUs (AMD EPYC).", "sketches of the reaction's routes from a model of springs: 4 s on 2 vCPUs (AMD EPYC).", "searches for saddles and their ends with a learned potential, and not DFT (280 atoms): 13 s on one shared H100.", "r²SCAN single point in our DFT code, 4 runs (280 atoms): 31 to 73 s each on 16 vCPUs (AMD EPYC, Intel Xeon).", "r²SCAN relaxation of a reaction's end in our DFT code, 6 runs (280 atoms): 44 to 319 s each on 16 vCPUs (AMD EPYC, Intel Xeon).", "r²SCAN elastic band in our DFT code (280 atoms): 456 s on 16 vCPUs (AMD EPYC).", "HSE06 relaxation in our DFT code (280 atoms): 263 s on 16 vCPUs (AMD EPYC).", "HSE06 single point with a search for lower states in our DFT code (280 atoms): 31 s on one H200.", "HSE06 relaxation of a reaction's end in our DFT code, 2 runs (280 atoms): 537 to 821 s each on 16 vCPUs (Intel Xeon).", "HSE06 elastic band in our DFT code (280 atoms): 6,057 s on 32 vCPUs (Intel Xeon).", "HSE06 single point with a search for lower states in our DFT code, 3 runs (280 atoms): 31 to 32 s each on one H100.", "HISS single point with a search for lower states in our DFT code, 3 runs (280 atoms): 46 to 73 s each on one H100.", "HISS single point with a search for lower states in our DFT code (280 atoms): 70 s on one H200.", "RPBE single point with a search for lower states in our DFT code, 4 runs (280 atoms): 58 to 162 s each on 16 vCPUs (AMD EPYC, AMD EPYC 9755, Intel Xeon).", "r²SCAN displacements of hydrogen in our DFT code, 3 runs (280 atoms): 119 to 171 s each on 16 vCPUs (AMD EPYC, Intel Xeon)."]}